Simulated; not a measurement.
{"formula": "Sr2PtGe", "space_group": "P2_1/m", "property": "band gap", "method": {"name": "HSE06, without phonons or spin–orbit coupling, but for the values that name the coupling", "program": "dft", "known_error": "In our tests HSE06 closed several narrow gaps, of up to 0.3 eV, and an optical one of 0.75 eV. A zero can also be false where the real crystal has a lower symmetry."}, "structure": {"cell": {"a": 5.727, "b": 4.621, "c": 8.797, "beta": 101.54}, "sites": [["Sr", "2e", 0.2117, 0.25, 0.4303], ["Sr", "2e", 0.7238, 0.25, 0.9238], ["Pt", "2e", 0.1795, 0.25, 0.7726], ["Ge", "2e", 0.6768, 0.25, 0.2704]], "relaxed_in": "r²SCAN", "starting_structure": "a calculated one from the Alexandria database"}, "values": {"band_gap_eV": 0.0, "band_gap_with_spin_orbit_eV": 0.0}, "ground_state": {"method": "r²SCAN", "program": "dft", "energy_above_hull_meV_per_atom": 21, "band_gap_eV": 0.0, "band_gap_with_spin_orbit_eV": 0.0, "magnetic_order": "none"}, "notes_on_the_results": {"notes": ["The valence and conduction bands overlap, by at least 0.39 eV.", "When HSE06 is made self-consistent with spin–orbit coupling, any gap is still under 0.05 eV."]}, "run_times": {"this_property": ["HSE06 single point with band energies (8 atoms, 80 k-points, bands at 12 k-points): 29 s on 16 vCPUs (AMD EPYC).", "HSE06+SOC single point with band energies (8 atoms, 80 k-points, bands at 3 k-points): 2.4 min on 32 vCPUs (AMD EPYC).", "Together these used 85 vCPU-minutes."]}}